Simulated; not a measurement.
{"formula": "Ca3In3SnBi2", "space_group": "P-62m", "property": "orbital make-up of the electronic states", "method": {"name": "r²SCAN+rVV10, with Löwdin's projections of the states", "program": "our DFT code", "known_error": "In our tests on 61 crystals, our DFT code and VASP agreed within 0.05 eV on a centre and 1 point on a share nine times in ten, but another choice of orbitals often changes a share by 10 to 60% of itself, and typically moves a centre by 0.1 eV, or by 0.3 for an early metal's d and 0.7 for a metal's p."}, "notes": ["Our DFT code projects the states on free atoms' orbitals, made orthogonal by Löwdin's method, and our own script averages over energy, so counts and shares are approximate.", "A shell's centre is the mean energy of the middle 80% of its filled states, over all its element's atoms, and its marks are the means around their 10% and 90% points. Its count includes its share of the bonds, so a formally empty shell has one too.", "Energies are from the Fermi level, and states are counted down to −17 eV. A shell may have gaps between its marks, so its centre is a mean and needn't be a level. Weight in a distant band can pull a mark far out, and the centre too.", "Densities of states are of both spins, and are converged to about 5%, except beside narrow peaks and in dips. Those at the Fermi level are averaged over about 0.1 eV, so beside a steep edge they take in its tail.", "The rest of the states lies in shells that aren't named, such as most elements' outer s, or in no orbital, as between the atoms. Most metals' empty p shells aren't projected on, so their neighbours' counts and shares take in part of that weight.", "The empty d shell of Ca is projected on for the shares, and not for the counts.", "The d shell of Ca is wide enough to take in part of the neighbours' states, so its weight at the Fermi level can be too high.", "These states are calculated without spin–orbit coupling, which would split Bi 6p, In 5p and Sn 5p."], "values": {"filled_shells": {"In 5s": {"electrons_per_atom": 1.5, "centre_eV": -5.08, "lower_mark_eV": -8.6, "upper_mark_eV": -0.9}, "In 5p": {"electrons_per_atom": 2.1, "centre_eV": null, "lower_mark_eV": null, "upper_mark_eV": -0.5}, "Sn 5s": {"electrons_per_atom": 1.4, "centre_eV": -7.72, "lower_mark_eV": -9.7, "upper_mark_eV": -2.6}, "Sn 5p": {"electrons_per_atom": 2.9, "centre_eV": -3.54, "lower_mark_eV": -6.7, "upper_mark_eV": -1.3}, "Bi 6s": {"electrons_per_atom": 1.8, "centre_eV": -11.3, "lower_mark_eV": -11.7, "upper_mark_eV": -6.6}, "Bi 6p": {"electrons_per_atom": 4.1, "centre_eV": -2.87, "lower_mark_eV": -5.3, "upper_mark_eV": -1.2}}, "states_at_the_fermi_level_per_eV_per_atom": 0.44, "mean_states_per_eV_per_atom_in_ranges_from_the_fermi_level": {"−1.5 to 0 eV": 0.35, "−0.3 to 0 eV": 0.36, "0 to 0.3 eV": 0.65, "0 to 1.5 eV": 0.62}, "shares_at_the_fermi_level_percent": {"In 5p": 34, "Ca 3d": 25, "Bi 6p": 12, "In 5s": 9, "Sn 5s": 4, "Sn 5p": 4, "Bi 6s": 3, "the rest": 8}, "states_at_the_fermi_level_per_eV_per_atom_of_its_element": {"Ca 3d": 0.33, "In 5s": 0.12, "In 5p": 0.45, "Sn 5s": 0.18, "Sn 5p": 0.15, "Bi 6s": 0.05, "Bi 6p": 0.25}}, "structure": {"cell": {"a": 8.259, "c": 4.524}, "sites": [["Ca", "3f", 0.3976, 0, 0], ["In", "3g", 0.7535, 0, 0.5], ["Sn", "1a", 0, 0, 0], ["Bi", "2d", "1/3", "2/3", 0.5]], "relaxed_in": "r²SCAN+rVV10", "starting_structure": "a calculated one from the Alexandria database"}, "ground_state": {"method": "r²SCAN+rVV10", "program": "our DFT code", "energy_above_hull_meV_per_atom": 101, "magnetic_order": "none"}, "notes_on_the_results": {"notes": ["Part of In 5p lies far down, among the s bands, which pull its lower mark down to −9.2 eV, and can pull its centre too, which comes out at −3.28 eV, so neither is given as a value.", "Within 1.5 eV of the Fermi level the density of states, per eV and atom and averaged over about 0.1 eV, is highest (0.87) at +1.40 eV. Within 1.5 eV of the Fermi level it is lowest (0.29) at +0.85 eV."]}, "run_times": {"this_property": ["Our DFT code, r²SCAN+rVV10 single point with density of states, 2 runs (9 atoms, 200 k-points, 1,215-point k-mesh for the density of states): 26 to 27 s each on 16 vCPUs (AMD EPYC).", "Of these, the runs added for the analysis of the shells (methods run: r²SCAN+rVV10) used 6.9 vCPU-minutes.", "Of these, the runs added for the analysis of the Fermi level (methods run: r²SCAN+rVV10) used 7.2 vCPU-minutes.", "A calculation may also rest on runs that weren't added for it."]}}